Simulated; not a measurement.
{"formula": "SrNi4P3", "space_group": "P4/mmm", "property": "optical response and colour of a metal", "method": {"name": "r²SCAN", "program": "dft", "known_error": "In our tests on 21 metals, its reflectance near 633 nm missed the measured one by 4 percentage points in the median, but by 19 to 28 in copper, TiN and AuAl₂, and in an earlier test by 38 in VN."}, "notes": ["The spectrum is that of independent particles, without local fields or spin–orbit coupling. The free electrons' damping isn't calculated, but taken as 0.1 eV. The transitions between bands are smeared by 0.1 eV, and their lifetimes, which would smooth peaks and dips, are left out.", "A reflectance is a flat surface's at normal incidence, and the colour is that of its mirror reflection in daylight. They and ε are means over polarisations. The film is free-standing and has that mean ε, and the sunlight is AM1.5G. The sphere is far smaller than the wavelength, and a value for a range is a mean over photon energy.", "The lowest plasmon is taken as the first energy at which ε₁ rises through zero with an ε₂ under 2, or under 5 if that zero is sharp. The strongest peak of energy loss can lie far higher. Over 8 eV ε₁ often grazes zero, so the plasmon can be many eV wide, and another zero could have counted. Its energy hasn't been tested against measurement."], "structure": {"cell": {"a": 3.734, "c": 8.586}, "sites": [["Sr", "1a", 0, 0, 0], ["Ni", "4i", 0, 0.5, 0.3487], ["P", "1b", 0, 0, 0.5], ["P", "2h", 0.5, 0.5, 0.2096]], "relaxed_in": "r²SCAN", "starting_structure": "a calculated one from the Alexandria database"}, "values": {"unscreened_plasma_energy_of_free_electrons_eV": 4.64, "least_unscreened_plasma_energy_over_polarisations_eV": 1.96, "polarisation_of_plasmon_and_onset": "across c", "lowest_plasmon_eV": 17.11, "interband_onset_eV": null, "reflectance_percent": {"450 nm": 34, "550 nm": 53, "633 nm": 62, "650 nm": 63}, "permittivity_at_633_nm": {"ε1": -7.8, "ε2": 11}, "interband_ε2": {"0.5 eV": 76, "0.75 eV": 38, "1 eV": 25, "1.25 eV": 16, "1.5 eV": 18, "2 eV": 9.9, "3 eV": 6.0, "5 eV": 8.1}, "plasmonic_quality_−ε1/ε2_at_633_nm": 0.72, "colour_CIELAB": {"L*": 78, "a*": 2, "b*": 20, "C*": 21}, "sunlight_absorbed_by_an_opaque_piece_percent": 39, "daylight_through_a_10_nm_film_percent": 46, "width_of_hyperbolic_range_eV": 0.0, "absorption_of_a_small_sphere_in_water_um2_per_um3": {"400 to 700 nm": 31, "700 to 1350 nm": 6.4}, "mean_interband_ε2_from_800_to_2500_nm": 31}, "ground_state": {"method": "r²SCAN", "program": "dft", "energy_above_hull_meV_per_atom": 38, "magnetic_order": "none"}, "notes_on_the_results": {"notes": ["The free electrons' plasma energy is 4.64 eV (5.5 across c and 2.0 along c). The plasmon is given for light polarised across c, where the crystal conducts best. That polarisation's ε₁ first rises through zero at 2.76 eV, but with an ε₂ of 6.6 that is too damped to count as a plasmon. The lowest zero that is sharp, or has little loss, is the plasmon at 17.11 eV.", "Up to 8 eV, the mean ε₂ of the transitions between bands has a local peak of 8.5 at 4.9 eV. For light polarised across c, the ε₂ of the transitions between bands is already over 1 at 0.3 eV, the lowest energy that is looked at, so no onset is given. A clear window, in which it stays under 1 just above the plasmon, is looked for only where the plasmon lies under 5 eV.", "At 633 nm, depending on the polarisation, it reflects 64% across c and 59% along c, a contrast of 5 points.", "Between 0.5 and 5 eV, a small sphere of it in water absorbs with its most prominent peak at 2.56 eV, where its cross-section for each volume is 41 μm² per μm³ and ε is −1.4 + 5.1i for the polarisation that absorbs most. By 5 eV that cross-section has risen further, to 51. The sphere's plasmon needs ε₁ near −3.5 and a small ε₂.", "From 6.17 eV to 7.33 eV, ε₁ is negative for one polarisation and positive for another, and that is the widest of several such stretches. But to count as hyperbolic it has to be larger in size than ε₂ in both, and no such range is 0.05 eV wide. Within that stretch it comes nearest at 6.32 eV, where ε is 0.51 + 3.9i across c and −0.73 + 5.8i along c."]}, "run_times": {"this_property": ["r²SCAN single point with independent-particle optics (8 atoms, 486 k-points, 114 bands, k·p interpolation between the k-points): 73 s on 4 vCPUs (AMD EPYC)."]}}